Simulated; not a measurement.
{"material": "amorphous LaTaO₄ on GaN", "family": "amorphous insulators on GaN and silicon carbide", "design": {"channel": "GaN", "host": "Ta", "guest": "La", "share": 0.5, "nitrogen": 0}, "what": "one cell of amorphous LaTaO₄", "formula": "La16Ta16O64", "method": "Quenched from the melt with the learned potential PET-MAD, which also gave the vibrations, and relaxed with its cell in r²SCAN (our DFT code). The gap with vibrations is from one snapshot, so its difference from the gap at rest is noisy. A gap is at Γ. It passes over one filled level for every 20 anions, and up to as many empty ones that are spread over fewer than ten atoms. The optical permittivity is from r²SCAN in VASP.", "check_against_measurements": {"summary": "Barriers for holes were compared with 18 photoemission values from three groups, mostly of simple oxides on GaN. A change of insulator within one group's values was 0.63 eV off, against 1.03 eV for predicting no change, but among the metal oxides alone it was hardly better than predicting no change. Barriers for electrons failed the same check (1.6 eV off, no better than no change), and oxynitrides, the interface's own dipole and the other properties are unchecked.", "properties": {"barrier for holes": {"bar": "missed, with an error in a change of 0.63 eV, where 0.5 was allowed and predicting no change gives 1.03", "least_change_taken_as_resolved": "0.65 eV"}}, "failed": {"barrier for electrons": "an error in a change of 1.63 eV, against a bar of 0.50 and 1.60 for predicting no change"}}, "known_limit": "Against 12 measured cases on GaN and SiC, ten of this method's conduction edges were within about 0.8 eV, as often high as low. MgO's was about 3 eV too low, and that of an oxide of Al and Ti 1.5 eV too high. So a change in the barrier for electrons between insulators was no better than predicting none.", "caveats": ["By our own rule, a cell is partly crystallised if its cations' strongest Bragg peak is over half a perfect crystal's. Glassy ones have 0.15 to 0.4 of it, and some lie between.", "The hybrid's gaps of these glasses can miss those of real films by about 2 eV either way. Silica's is 9.9 eV against a measured 8.9 (Afanas'ev and Stesmans, 2000), and MgO's barriers on GaN are 2.3 eV for holes and 0.1 for electrons, against a measured 1.2 and 2.8 (Supardan and colleagues, 2019)."], "quench_ps": 14.1, "partly_crystallised": false, "density_g_cm3": 6.99, "optical_permittivity_zz": 3.919, "gap_ev": {"r2scan": 4.052, "hse06": 5.102, "dielectric_dependent_pbe0": 5.915, "dielectric_dependent_pbe0_with_vibrations": 5.883}, "cations": {"La": {"anions_around": 7.312, "median_bond_angstrom": 2.524}, "Ta": {"anions_around": 5.688, "median_bond_angstrom": 1.961}}, "largest_force_left_ev_angstrom": 0.024, "structure_from_learned_potential": {"lattice_angstrom": [[11.316, 0.0, 0.0], [0.0, 11.316, 0.0], [0.0, 0.0, 11.316]], "sites_fractional": [["O", 0.1306, 0.3026, 0.1723], ["O", 0.904, 0.8397, 0.144], ["La", 0.486, 0.7896, 0.3015], ["La", 0.062, 0.7028, 0.0865], ["O", 0.567, 0.495, 0.3338], ["O", 0.1287, 0.9125, 0.0427], ["O", 0.7449, 0.9149, 0.9886], ["O", 0.0062, 0.633, 0.2676], ["Ta", 0.3391, 0.1219, 0.9225], ["La", 0.4543, 0.66, 0.6287], ["O", 0.786, 0.7897, 0.5635], ["Ta", 0.2063, 0.9526, 0.4651], ["O", 0.3435, 0.0866, 0.48], ["La", 0.2244, 0.8594, 0.8268], ["O", 0.1741, 0.3475, 0.9123], ["O", 0.6762, 0.272, 0.3437], ["La", 0.5032, 0.14, 0.2282], ["O", 0.0967, 0.4297, 0.4155], ["O", 0.9283, 0.2598, 0.386], ["O", 0.1729, 0.6961, 0.641], ["Ta", 0.8659, 0.8978, 0.7055], ["O", 0.7263, 0.3428, 0.574], ["O", 0.3631, 0.3546, 0.0734], ["Ta", 0.4039, 0.49, 0.2821], ["Ta", 0.476, 0.9993, 0.5336], ["O", 0.1107, 0.0953, 0.4779], ["La", 0.5759, 0.8755, 0.845], ["O", 0.6603, 0.6874, 0.7493], ["O", 0.4469, 0.6104, 0.1612], ["O", 0.7292, 0.9799, 0.7449], ["O", 0.692, 0.7932, 0.2493], ["O", 0.9346, 0.9725, 0.5824], ["La", 0.8808, 0.876, 0.3756], ["Ta", 0.7764, 0.6383, 0.6343], ["Ta", 0.4084, 0.6586, 0.9935], ["O", 0.6466, 0.3259, 0.8797], ["O", 0.1993, 0.2845, 0.6352], ["La", 0.9606, 0.37, 0.8847], ["O", 0.3473, 0.4917, 0.695], ["O", 0.8398, 0.5129, 0.7523], ["Ta", 0.7437, 0.2576, 0.0529], ["Ta", 0.0471, 0.6363, 0.7199], ["La", 0.9384, 0.0167, 0.0398], ["Ta", 0.2506, 0.3786, 0.7544], ["O", 0.8795, 0.2491, 0.1521], ["O", 0.2056, 0.9438, 0.6354], ["O", 0.9, 0.735, 0.7495], ["O", 0.5018, 0.1647, 0.9905], ["O", 0.2173, 0.0161, 0.289], ["O", 0.2394, 0.5064, 0.2219], ["O", 0.8214, 0.4814, 0.3922], ["O", 0.3777, 0.2799, 0.8365], ["O", 0.412, 0.7174, 0.8259], ["O", 0.0931, 0.4725, 0.737], ["Ta", 0.2604, 0.9249, 0.1557], ["La", 0.7135, 0.1961, 0.7189], ["O", 0.2937, 0.0923, 0.0759], ["O", 0.8224, 0.1781, 0.9295], ["Ta", 0.681, 0.415, 0.4298], ["O", 0.9293, 0.0413, 0.2482], ["O", 0.4985, 0.8645, 0.6388], ["O", 0.829, 0.6533, 0.0343], ["O", 0.649, 0.567, 0.5485], ["O", 0.2312, 0.7793, 0.2289], ["O", 0.5528, 0.1137, 0.6204], ["O", 0.0921, 0.6993, 0.8671], ["O", 0.0487, 0.4911, 0.0499], ["O", 0.3497, 0.8517, 0.4549], ["O", 0.8132, 0.4118, 0.0245], ["O", 0.5951, 0.3401, 0.1068], ["O", 0.3378, 0.8065, 0.021], ["O", 0.2695, 0.5707, 0.9955], ["O", 0.192, 0.0947, 0.8519], ["O", 0.3995, 0.9855, 0.8577], ["O", 0.7772, 0.0486, 0.4212], ["La", 0.074, 0.1062, 0.6788], ["Ta", 0.7486, 0.7856, 0.0926], ["O", 0.5944, 0.726, 0.0068], ["O", 0.6992, 0.1267, 0.1636], ["O", 0.9754, 0.9572, 0.8168], ["La", 0.7002, 0.5503, 0.9115], ["O", 0.3691, 0.5904, 0.4091], ["La", 0.1527, 0.6406, 0.4023], ["La", 0.194, 0.2436, 0.371], ["Ta", 0.4976, 0.3396, 0.9678], ["La", 0.9561, 0.4338, 0.2368], ["O", 0.926, 0.254, 0.7144], ["O", 0.4935, 0.5066, 0.9294], ["O", 0.948, 0.605, 0.5717], ["O", 0.4312, 0.9417, 0.1857], ["La", 0.9517, 0.3883, 0.5551], ["O", 0.5507, 0.9814, 0.3898], ["O", 0.3889, 0.3256, 0.3166], ["Ta", 0.8228, 0.1555, 0.3101], ["Ta", 0.2014, 0.4163, 0.0759], ["O", 0.0869, 0.8425, 0.4269]]}, "structure_after_r2scan": {"lattice_angstrom": [[11.461, -0.046, -0.272], [-0.046, 11.471, -0.056], [-0.272, -0.056, 11.105]], "sites_fractional": [["O", 0.138, 0.311, 0.1743], ["O", 0.9033, 0.841, 0.1452], ["La", 0.491, 0.7906, 0.3066], ["La", 0.0546, 0.7081, 0.0867], ["O", 0.5704, 0.4935, 0.3234], ["O", 0.1259, 0.9155, 0.0399], ["O", 0.7441, 0.9121, 0.9847], ["O", 0.0108, 0.6277, 0.2668], ["Ta", 0.3462, 0.1198, 0.923], ["La", 0.4614, 0.6438, 0.6339], ["O", 0.7855, 0.7831, 0.5642], ["Ta", 0.2016, 0.9561, 0.4575], ["O", 0.3425, 0.0921, 0.4794], ["La", 0.2274, 0.8607, 0.8249], ["O", 0.1723, 0.3436, 0.9146], ["O", 0.6734, 0.2674, 0.3406], ["La", 0.5015, 0.1367, 0.2303], ["O", 0.1006, 0.4331, 0.4185], ["O", 0.9299, 0.2594, 0.3864], ["O", 0.165, 0.6994, 0.6387], ["Ta", 0.8685, 0.8921, 0.7034], ["O", 0.7257, 0.3396, 0.5727], ["O", 0.3736, 0.3756, 0.088], ["Ta", 0.4062, 0.4919, 0.2813], ["Ta", 0.4658, 0.9938, 0.536], ["O", 0.1087, 0.0951, 0.4724], ["La", 0.578, 0.8761, 0.8324], ["O", 0.6609, 0.6817, 0.751], ["O", 0.4465, 0.6202, 0.1628], ["O", 0.7369, 0.9756, 0.7382], ["O", 0.693, 0.8028, 0.2519], ["O", 0.9401, 0.9609, 0.5796], ["La", 0.8792, 0.8811, 0.3769], ["Ta", 0.7767, 0.6337, 0.6385], ["Ta", 0.4078, 0.6605, 0.9911], ["O", 0.6374, 0.3233, 0.8782], ["O", 0.1871, 0.285, 0.6333], ["La", 0.9588, 0.368, 0.8824], ["O", 0.3386, 0.4872, 0.6921], ["O", 0.8365, 0.511, 0.7604], ["Ta", 0.7397, 0.2579, 0.0464], ["Ta", 0.0484, 0.6372, 0.7218], ["La", 0.932, 0.0156, 0.0381], ["Ta", 0.2443, 0.3787, 0.7561], ["O", 0.8777, 0.2444, 0.1502], ["O", 0.2115, 0.9476, 0.6308], ["O", 0.9028, 0.7327, 0.7557], ["O", 0.4996, 0.176, 0.0036], ["O", 0.2134, 0.0175, 0.2829], ["O", 0.2419, 0.5186, 0.222], ["O", 0.822, 0.4716, 0.3855], ["O", 0.3721, 0.2828, 0.8417], ["O", 0.4118, 0.7206, 0.8227], ["O", 0.0927, 0.4753, 0.7398], ["Ta", 0.2591, 0.9227, 0.1543], ["La", 0.7117, 0.1911, 0.714], ["O", 0.3021, 0.0899, 0.0768], ["O", 0.8129, 0.1747, 0.9223], ["Ta", 0.6824, 0.4123, 0.4243], ["O", 0.9196, 0.0411, 0.249], ["O", 0.4986, 0.8478, 0.6262], ["O", 0.823, 0.6519, 0.0458], ["O", 0.6533, 0.5594, 0.5451], ["O", 0.2259, 0.7806, 0.2274], ["O", 0.54, 0.0915, 0.6526], ["O", 0.0989, 0.7035, 0.8704], ["O", 0.0538, 0.4956, 0.0462], ["O", 0.3471, 0.8648, 0.4457], ["O", 0.8202, 0.4065, 0.0214], ["O", 0.6077, 0.3553, 0.1035], ["O", 0.3311, 0.8023, 0.0206], ["O", 0.2757, 0.5645, 0.9827], ["O", 0.2005, 0.0892, 0.846], ["O", 0.4071, 0.9831, 0.8657], ["O", 0.7786, 0.0542, 0.4244], ["La", 0.0713, 0.1022, 0.676], ["Ta", 0.745, 0.7868, 0.0936], ["O", 0.5933, 0.7283, 0.007], ["O", 0.6947, 0.1308, 0.159], ["O", 0.9783, 0.9582, 0.8182], ["La", 0.6994, 0.5464, 0.9178], ["O", 0.3812, 0.5943, 0.4129], ["La", 0.1606, 0.6423, 0.4009], ["La", 0.1997, 0.2509, 0.3822], ["Ta", 0.4953, 0.3485, 0.9715], ["La", 0.9605, 0.4318, 0.2321], ["O", 0.9277, 0.2487, 0.7119], ["O", 0.4937, 0.5104, 0.9245], ["O", 0.9396, 0.5985, 0.5772], ["O", 0.4301, 0.9387, 0.1916], ["La", 0.9549, 0.3866, 0.5539], ["O", 0.5506, 0.9912, 0.4004], ["O", 0.3871, 0.3339, 0.3282], ["Ta", 0.8197, 0.1569, 0.3092], ["Ta", 0.2045, 0.423, 0.0757], ["O", 0.0862, 0.8426, 0.4202]]}, "run_times": ["r²SCAN and HSE06 on the channel's crystal in our DFT code (4 atoms): 11 s on 16 vCPUs (Intel Xeon).", "melt, quench and vibrations of the glass with PET-MAD, 6 runs (96 atoms): 707 to 2,110 s each on 4 vCPUs (AMD EPYC, Intel Xeon).", "r²SCAN relaxation of the glass in our DFT code, 6 runs (96 atoms): 249 to 568 s each on 16 vCPUs (AMD EPYC).", "levels of the glass in our DFT code, once with HSE06 and twice with dielectric-dependent PBE0, 6 runs (96 atoms): 239 to 573 s each on 16 vCPUs (AMD EPYC, Intel Xeon).", "melt and quench of the insulator on the channel with PET-MAD, 10 runs (279 atoms): 656 to 1,798 s each on 16 vCPUs (AMD EPYC, Intel Xeon).", "r²SCAN relaxation of the stack in our DFT code, 10 runs (369 atoms): 472 to 1,297 s each on 16 vCPUs (AMD EPYC, Intel Xeon)."]}